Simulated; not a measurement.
{"formula": "InSbS", "space_group": "Cm", "property": "surface energy and band edges", "of": {"face": "(1 0 0)", "terminations": ["half a plane of In, with S at 0.62 Å beneath it as cut", "half a plane of In, with S at 1.63 Å beneath it as cut"]}, "method": {"name": "r²SCAN+rVV10 on a slab", "program": "dft"}, "notes": ["The cut leaves half of one plane on each side, and a face that ends in a whole plane can have very different values.", "The slab's two sides differ, so its energy and stress are their means, and any pair of numbers is in the order of the terminations.", "The slab is bare and stoichiometric. A learned potential (PET-OMat) chose its cut.", "The values leave out spin–orbit coupling.", "The remaining notes are on the crystal's structure and ground state.", "Without spin–orbit coupling, a narrow gap in r²SCAN+rVV10 of a compound of Sb, Te, Hg or Tl can be too wide as well as too narrow."], "caution": "Some of these results are doubtful; see the notes after them.", "values": {"mean_surface_energy_J_per_m2": null, "ionisation_energy_eV": null, "electron_affinity_eV": null}, "structure": {"cell": {"a": 12.817, "b": 4.022, "c": 7.246, "beta": 116.95}, "sites": [["In", "2a", 0, 0, 0], ["In", "2a", 0.2284, 0, 0.6379], ["Sb", "2a", 0.2304, 0, 0.0294], ["Sb", "2a", 0.8893, 0, 0.2636], ["S", "2a", 0.4455, 0, 0.7499], ["S", "2a", 0.6428, 0, 0.4222]], "relaxed_in": "r²SCAN+rVV10", "starting_structure": "a calculated one from the Alexandria database", "slab": {"atoms": 48, "thickness_A": 22.9, "surface_cell": {"a": 7.25, "b": 8.04, "gamma": 90.0}}}, "ground_state": {"method": "r²SCAN+rVV10", "program": "dft", "energy_above_hull_meV_per_atom": 70, "magnetic_order": "none"}, "notes_on_the_results": {"notes": ["As cut, the slab has an electric field inside, from a polar cut or from charge that passes between its sides, and it wasn't relaxed. Another termination of this face needn't have one. Such a field tilts a slab's levels, and makes its energy depend on its thickness. So its figures are unreliable, and none is given as a value.", "The cut breaks 3.4 In–S (2.58 Å) and 3.4 In–Sb (2.85 to 2.86 Å) bonds per nm², for the two new faces together.", "The remaining notes are on the crystal's structure and ground state.", "The crystal lies 70 meV per atom above another structure of this formula, one from our own calculations in space group Pnma."], "on_the_method": {"known_error": "None applies, since it gives no value."}}, "run_times": {"this_property": ["The learned potential PET-OMat, first guess at the structure, which DFT may not use (6 atoms): 7 s on 4 vCPUs (AMD EPYC).", "The learned potential PET-OMat, screening and relaxations of candidate slabs, 5 runs (at most 128 atoms): from 50 s (1 face) to 5.4 min (13 faces) on 16 vCPUs, summing to 10 min.", "r²SCAN+rVV10 single point, 15 runs: from 13 s (24 atoms, 15 k-points, cell with vacuum) to 1.8 min (48 atoms, 56 k-points, cell with vacuum) on 16 vCPUs (AMD EPYC), summing to 10 min.", "r²SCAN+rVV10 single point, 7 runs: from 8 s (6 atoms, 60 k-points) to 39 s (18 atoms, 15 k-points, cell with vacuum) on 4 vCPUs (AMD EPYC), summing to 1.8 min.", "r²SCAN+rVV10 relaxation in a fixed cell, 2 runs (cell with vacuum): 46 s (36 atoms, 6 k-points, 9 steps) and 76 s (54 atoms, 8 k-points, 8 steps) on 16 vCPUs (AMD EPYC).", "r²SCAN+rVV10 single point with band energies (54 atoms, 12 k-points, bands at 17 k-points, cell with vacuum): 1.7 min on 16 vCPUs (AMD EPYC).", "r²SCAN+rVV10 single point with band energies, 2 runs (6 atoms, bands at 1 k-point): 6 s (45 k-points) and 10 s (108 k-points) on 4 vCPUs (AMD EPYC).", "HSE06 single point with band energies (6 atoms, 108 k-points, bands at 6 k-points): 24 s on 16 vCPUs (AMD EPYC).", "HSE06 single point (36 atoms, 6 k-points, cell with vacuum): 99 s on 16 vCPUs (AMD EPYC).", "Together these used 7.2 vCPU-hours.", "These runs were for 6 cuts of its faces together."]}}